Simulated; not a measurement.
{"formula": "Ba2CaSb2", "space_group": "Ibam", "property": "spin–orbit splittings at the band edges", "method": {"name": "r²SCAN with spin–orbit coupling", "program": "dft", "known_error": "In our tests on 11 semiconductors with no atom heavier than tellurium, r²SCAN's split-off energies were typically 5% under the measured ones (in Carrier and Wei, arXiv:cond-mat/0403409), while its gaps are usually too narrow, and its spin splittings have had only one test against measurement (Sakano et al., arXiv:1205.3005)."}, "notes": ["The bands, and so the gap, were made self-consistent with spin–orbit coupling, with no atom moved.", "The crystal has an inversion, which with time reversal keeps every level twofold, so no band's spins are split.", "Coordinates of k are in the reciprocal axes of the conventional cell.", "The remaining notes are on the crystal's structure and ground state.", "Without spin–orbit coupling, a narrow gap in r²SCAN+rVV10 of a compound of Sb, Te, Hg or Tl can be too wide as well as too narrow."], "values": {"r²SCAN_gap_without_the_coupling_eV": 0.93, "r²SCAN_gap_with_the_coupling_eV": 0.88, "valence_top_at": "zone-boundary point k = (0, 1, 0)", "conduction_bottom_at": "zone-boundary point k = (0, 1, 0)", "valence_spin_splitting_meV": 0, "valence_spin_splitting_coefficient_α_eV_Å": 0, "conduction_spin_splitting_meV": 0, "conduction_spin_splitting_coefficient_α_eV_Å": 0}, "structure": {"cell": {"a": 8.296, "b": 13.896, "c": 7.213}, "sites": [["Ba", "8j", 0.1546, 0.3558, 0], ["Ca", "4a", 0, 0, 0.25], ["Sb", "8j", 0.2383, 0.112, 0]], "relaxed_in": "r²SCAN+rVV10", "starting_structure": "a calculated one from the Open Quantum Materials Database"}, "ground_state": {"method": "r²SCAN+rVV10", "program": "dft", "energy_above_hull_meV_per_atom": 30, "magnetic_order": "none"}, "notes_on_the_results": {"notes": ["Without the coupling, neither edge is a threefold level that lies clear of the other bands, so no split-off energy is given.", "The remaining notes are on the crystal's structure and ground state.", "Another structure of this formula, one from Alexandria in space group P2_1/c, lies 16 meV per atom below the crystal."]}, "run_times": {"this_property": ["r²SCAN single point, 2 runs (10 atoms): 9 s (32 k-points) and 14 s (5×5×5 k-mesh) on 4 vCPUs (AMD EPYC).", "r²SCAN single point with band energies (10 atoms, 32 k-points, bands at 59 k-points): 12 s on 16 vCPUs (AMD EPYC).", "r²SCAN single point with band energies (10 atoms, 32 k-points, bands at 12 k-points): 12 s on 4 vCPUs (AMD EPYC).", "r²SCAN+SOC single point with band energies (10 atoms, 32 k-points, with a search for the band edges over many further k-points): 33 s on 16 vCPUs (AMD EPYC).", "Together these used 14 vCPU-minutes."]}}